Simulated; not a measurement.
{"formula": "V5WAl2", "space_group": "Pbam", "property": "magnetic ground state among collinear orders", "method": {"name": "r²SCAN", "program": "dft", "known_error": "On metals of V to Ni other than oxides and halides in our tests, it told rightly whether a magnet has a net moment or is an antiferromagnet in 82 of 96, made strong magnets' net moments 14% too large on average, and gave moments to 13 of 22 that have no magnetic order. Its competing phases and elements may have used any of our builds. Put on one zero, their energies agreed within 0.13 meV per atom in nine of ten, but about one magnetic run in fifty ended in another state."}, "notes": ["The moments are spins alone, and a site's is that within a sphere whose radius is about 0.4 of its atom's shortest bond.", "A label such as V1 counts that element's sites, in the structure's order.", "The values with spin–orbit coupling rest on a further run, with no atom moved and the spins started along c. All the others leave it out.", "Moments that are too large can reverse the polarisation's sign, as they do in iron.", "In our tests r²SCAN made most magnetic metals' net moments too large, a few by over half. A weak moment can be several times too large, and even a large one may not be real."], "caution": "Some of these results are doubtful; see the notes after them.", "structure": {"cell": {"a": 5.214, "b": 10.238, "c": 4.193}, "sites": [["V", "2a", 0, 0, 0], ["V", "4g", 0.1071, 0.2467, 0], ["V", "4h", 0.1789, 0.633, 0.5], ["W", "2c", 0, 0.5, 0], ["Al", "4h", 0.1841, 0.884, 0.5]], "relaxed_in": "r²SCAN", "starting_structure": "a calculated one from the Alexandria database"}, "values": {"magnetic_order": "ferromagnetic", "kind_of_order_is_decided_in_this_method": false, "net_moment_μB_per_formula_unit": 0.74, "magnetisation_T": 0.077, "site_moments_μB": {"V1": 0.56, "V2": -0.06, "V3": 0.13, "W": -0.06}, "spin_polarisation_at_fermi_level_percent": -2, "with_spin_orbit": {"sizes_of_spin_moments_μB": {"V": {"from": 0.05, "to": 0.56}}, "net_spin_moment_μB_per_formula_unit": 0.71}, "without_it_on_the_same_k_points": {"sizes_of_spin_moments_μB": {"V": {"from": 0.05, "to": 0.56}}, "net_spin_moment_μB_per_formula_unit": 0.72}, "list_of_orders": [{"order": "spins opposed in all of the V1–V1 pairs at 5.74 Å", "energy_meV_per_magnetic_atom": -0.6}, {"order": "parallel spins", "energy_meV_per_magnetic_atom": 0}, {"order": "no moments", "energy_meV_per_magnetic_atom": 14.1}]}, "ground_state": {"method": "r²SCAN", "program": "dft", "energy_above_hull_meV_per_atom": 89}, "notes_on_the_results": {"notes": ["By their coarse meshes of k-points, the list's energies can be several meV off.", "The polarisation is averaged over about 0.1 eV, and is negative since it favours the minority spin.", "The magnetic order is undecided, since the lowest states are too close to rank with confidence. One of them has opposed spins and no net moment, and the values are for another.", "This is the lowest state found from 14 collinear starts. The list's distances and energies, per magnetic atom, are from rougher runs with fewer k-points, on the structure relaxed from parallel spins. With the full k-points, and relaxed only where that promised a gain, the best other state lies 1.2 meV per magnetic atom higher. The atoms that count as magnetic here are 1/5 of the V."]}}